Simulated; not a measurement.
{"formula": "CuSe", "space_group": "P6_3/mmc", "property": "relaxed structure and ground state", "method": {"name": "r²SCAN", "program": "dft", "in_general": "The crystal is relaxed with density functional theory in a plane-wave PAW code, using r²SCAN, a meta-GGA functional, with spin. DFT starts from a learned potential's guess (PET-MAD or PET-OMat) where that lies near the starting structure, and from the starting structure too where the guess goes far. A few collinear magnetic orders are tried wherever a moment survives, and the relaxation keeps the starting symmetry unless such an order lowers it. All this is at 0 K, for perfectly ordered crystals, without zero-point energy, spin–orbit coupling, a Hubbard U or long-range dispersion forces."}, "values": {"volume_Å3_per_atom": 19.88, "density_g_per_cm3": 5.95, "formation_energy_eV_per_atom": -0.181, "cohesive_energy_eV_per_atom": 3.39, "band_gap_eV": 0.0, "magnetic_order": "none"}, "structure": {"cell": {"a": 3.985, "c": 17.352}, "sites": [["Cu", "2c", "1/3", "2/3", 0.25], ["Cu", "4f", "1/3", "2/3", 0.6078], ["Se", "2d", "1/3", "2/3", 0.75], ["Se", "4e", 0, 0, 0.0693]], "relaxed_in": "r²SCAN", "starting_structure": "a calculated one from the Materials Project", "before_relaxation": {"space_group": "P6_3/mmc", "cell": {"a": 4.021, "c": 17.485}, "sites": [["Cu", "2c", "1/3", "2/3", 0.25], ["Cu", "4f", "1/3", "2/3", 0.6077], ["Se", "2d", "1/3", "2/3", 0.75], ["Se", "4e", 0, 0, 0.0695]]}}, "notes_on_the_results": {"notes": ["Relaxed CuSe: space group P6_3/mmc, 12 atoms in the primitive cell, 19.88 Å³ per atom, 5.95 g/cm³", "Neighbours: Cu1 has 3 Se at 2.30 Å [CuSe₃ trigonal plane]. Cu2 has 4 Se (3 at 2.40 and 1 at 2.47 Å) [CuSe₄ tetrahedron, angles 106 to 113°]. Se1 has 5 Cu (3 at 2.30 and 2 at 2.47 Å). Se2 has 3 Cu at 2.40 Å and 1 Se at 2.40 Å. The shortest Cu–Cu distance is 3.37 Å.", "Formation energy: −0.181 eV per atom, from fcc Cu (space group Fm-3m) and trigonal Se (space group P3_121).", "Magnetism: no moments. No lower state came from starting with parallel spins.", "Band gap (r²SCAN): none, so it is a metal. Its electrons could fill whole bands, but these overlap the next by at least 1.55 eV. The density of states at the Fermi level, averaged over about 0.1 eV, is 0.29 per eV per atom."]}, "run_times": {"this_calculation": ["r²SCAN single point, 5 runs (12 atoms): from 16 s (162 k-points, light settings) to 64 s (162 k-points, spin-polarised, light settings) on 4 vCPUs (Intel Xeon), summing to 3.4 min.", "r²SCAN relaxation (12 atoms, 300 k-points, 4 steps): 37 s on 4 vCPUs (AMD EPYC 9R45).", "r²SCAN relaxation (12 atoms, 441 k-points, 4 steps): 43 s on 16 vCPUs (Intel Xeon).", "r²SCAN single point with band energies (12 atoms, 300 k-points, bands at 114 k-points): 13 s on 16 vCPUs (AMD EPYC).", "Together these used 31 vCPU-minutes."]}}